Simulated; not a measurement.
{"formula": "Li4Cr2Si3O10", "space_group": "C2/c", "property": "Bader charges", "method": {"name": "r²SCAN+U (U = 1 eV on Cr), with Bader's analysis of the density", "program": "our DFT code", "known_error": "In our tests on over 100 crystals, our DFT code's and VASP's mean charges of an element differed by 0.01 e in the median, and by about 0.3 e at most, in perchlorates, where our DFT code's match a calculation with all the electrons."}, "notes": ["Sites are numbered by element in the order of the structure's list, and are given only where an element's atoms differ by 0.05 e or more.", "A Bader charge is not an oxidation state: in a salt it's usually smaller, and in an alloy it also counts how the atoms share the space.", "Our own script averages the atoms' charges, and gives any maximum of the density on a bond between two like atoms of a non-metal or metalloid to those atoms.", "The remaining notes are on the crystal's structure and ground state.", "In our tests on oxides, the gap in r²SCAN with a U missed measured ones by 0.5 eV on average, and was about as often too wide as too narrow.", "r²SCAN+U can choose the wrong magnetic order, or give one to a crystal that really has none."], "caution": "The crystal's structure or ground state is in some doubt; see the notes after the results.", "structure": {"cell": {"a": 9.158, "b": 5.549, "c": 16.465, "beta": 98.73}, "sites": [["Li", "8f", 0.1984, 0.1291, 0.2258], ["Li", "8f", 0.247, 0.4176, 0.4475], ["Cr", "8f", 0.0849, 0.3893, 0.0819], ["Si", "4e", 0, 0.6131, 0.25], ["Si", "8f", 0.0621, 0.0924, 0.9012], ["O", "8f", 0.0623, 0.3336, 0.9583], ["O", "8f", 0.1024, 0.2029, 0.8129], ["O", "8f", 0.1019, 0.0299, 0.1156], ["O", "8f", 0.1152, 0.4609, 0.2062], ["O", "8f", 0.1927, 0.0892, 0.435]], "relaxed_in": "r²SCAN+U (U = 1 eV on Cr)", "starting_structure": "a calculated one from the Materials Project"}, "values": {"mean_charges_e": {"Li": 0.91, "Cr": 1.48, "Si": 3.31, "O": -1.65}, "charges_of_unlike_sites_e": {"O1": -1.59, "O2": -1.72, "O3": -1.64, "O4": -1.64, "O5": -1.67}, "mean_basin_volumes_Å3": {"Li": 3.3, "Cr": 11.3, "Si": 2.8, "O": 16.3}}, "ground_state": {"method": "r²SCAN+U", "program": "our DFT code", "energy_above_hull_meV_per_atom": 67, "magnetic_order": "antiferromagnetic"}, "notes_on_the_results": {"notes": ["The remaining notes are on the crystal's structure and ground state.", "The lowest calculated mixture of competing phases rests on the fitted energy of Cr, with which that metal's compounds are usually off by 0.1 eV for each of its atoms, and seldom by over 0.3. Alloys and other metal-rich compounds of Cr are left out in r²SCAN+U, and one of them might lower the mixture."]}, "run_times": {"this_property": ["Our DFT code, r²SCAN+U single point with Bader charges (76 atoms, 60 k-points, spin-polarised): 3.4 min on 16 vCPUs (Intel Xeon)."]}}